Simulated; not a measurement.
{"title": "SiH₂Cl₂(g) → SiH₂Cl* + Cl*, at two bonded surface atoms (bare Al and bare N) on AlN(10-10)", "sort": "dissociative adsorption", "process": "epitaxy on AlN from the vapour, or its doping, pretreatment or contamination", "equation": "SiH₂Cl₂(g) → SiH₂Cl* + Cl*", "surface": "AlN(10-10): the unreconstructed m-plane. It is clean. The site is two bonded surface atoms (Al and N), which are bare. In the equation, * marks a group on the surface.", "molecules": ["dichlorosilane"], "series": [{"series": "dissociative adsorption, as the reaction changes (crystal: AlN; face: (10-10); cover of the other sites: none; at two bonded surface atoms (bare Al and bare N))", "what_changes": "the reaction", "here": "SiH₂Cl₂(g) → SiH₂Cl* + Cl*"}, {"series": "dissociative adsorption, as the crystal changes (reaction: SiH₂Cl₂(g) → SiH₂Cl* + Cl*; face: (10-10); cover of the other sites: none; site: two bonded surface atoms)", "what_changes": "the crystal", "here": "AlN, at two bonded surface atoms (bare Al and bare N)"}, {"series": "dissociative adsorption, as the face changes (reaction: SiH₂Cl₂(g) → SiH₂Cl* + Cl*; crystal: AlN; cover of the other sites: none)", "what_changes": "the face", "here": "(10-10), at two bonded surface atoms (bare Al and bare N)"}, {"series": "dissociative adsorption, as the site changes (reaction: SiH₂Cl₂(g) → SiH₂Cl* + Cl*; crystal: AlN; face: (10-10); cover of the other sites: none)", "what_changes": "the site", "here": "at two bonded surface atoms (bare Al and bare N)"}], "method": {"slab": "The slab has 6 atomic layers, and was built at the bulk's r²SCAN+rVV10 lattice constants. Its lowest two layers are held, as is the underside's ending of H. The top's reconstruction and cover were chosen, and weren't tested against others. For this record DFT relaxed all but the 48 held atoms of the slab's 112 (Al₄₈N₄₈H₁₆), in a periodic cell of 12.42 by 9.95 Å at 90° (1.23 nm²) that is 25 Å high. Any DFT that went into making the slab beforehand, as for its lattice constants, was done in our DFT code, another plane-wave PAW code.", "dft": "Plane-wave PAW DFT in VASP 6.6.1, with a cutoff of 500 eV, a 2×2 mesh of k-points shifted from Γ by 0.5 and 0.5 of a step, Gaussian smearing of 0.02 eV and a dipole correction. Each gas is one molecule in a box, at the same cutoff. The PAW datasets are VASP's Al, Cl_h, H_GW, N_GW_new and Si, whose projectors are applied in real space on slabs. Structures were converged on r²SCAN+rVV10's own forces, to 0.03 eV/Å unless a doubt says otherwise, by our optimiser, in which a learned potential only chooses the next point. Each energy is then a single point from a fresh start, with its total moment held at a whole number. Where a closed shell on a slab had orbitals that polarise easily, or a narrow gap, a start with opposed moments was tried too, and a triplet if that won, if the gap was narrow or, in r²SCAN+rVV10, if one atom had filled and empty levels close together. A molecule with a small gap was tried at other total moments. Other methods began from r²SCAN+rVV10's moments, and on a slab kept an open shell's total. The lowest state is given, and that search can miss a lower one. The values in HSE06-D3(BJ), rev-vdW-DF2 and RPBE are such single points on r²SCAN+rVV10's structures, and not those methods' own minima or saddles. RPBE has no dispersion term, so can put a state that dispersion binds, as it does a large adsorbed molecule, far too high. Short launches in RPBE start each run, seed its spins, and print the charges of r²SCAN+rVV10's orbitals, which they then hold still. Their energies and forces, of which VASP can warn, aren't used.", "search": "Paths were searched with the potential PET-MAD (PET-MAD-S 1.6, learned from r²SCAN without spin), with D3(BJ) added. From 2 choices of reacting atoms it relaxed 105 poses with the bonds half made, tried to climb from 15 of them to saddles, and drove the bonds from 10 other starts, and found 16 paths, repeats included. The choices were of these sorts: SiH₂Cl goes to the Al atom and Cl to the N atom; SiH₂Cl goes to the N atom and Cl to the Al atom. One of the lowest paths was then tried in DFT. A lower path, or another reaction altogether, may exist. Any barrier between the gas and the path's start wasn't searched for in DFT.", "zero_point_terms": "They are harmonic, from the vibrations of 11 atoms at and around the reacting bonds, with all the others held. Each is for r²SCAN+rVV10's own states, and needn't suit a method whose value is between others. DFT's are from central differences of 0.03 Å, which soften the turning of an X–H, so that a free H₂'s or HF's reads up to about 200i cm⁻¹. "}, "known_errors": ["This sort of step missed our check against measurements. Against 3 measured activation energies of hydrides' and HCl's sticking on Si(001) and Ge(001), with zero-point terms added and the lowest of our mechanisms for each, r²SCAN+rVV10 was off by 0.33 eV on average (98% of their mean size), and too low in each. On the same structures the error was 0.26 eV (77%) in HSE06-D3(BJ), 0.21 eV (62%) in rev-vdW-DF2, 0.19 eV (57%) in RPBE. An apparent activation energy of sticking is only a rough measure of the saddle's energy from the gas. These checks, and any counts of repeated searches, are from calculations in our DFT code, another code. On our DFT code's structures for 81 cases, VASP's barriers and energies differed from that code's by a mean 0.016 eV in r²SCAN+rVV10 (1.4% of their mean size), by 0.009 eV or less in HSE06-D3(BJ) and RPBE (under 1%), and by 0.031 eV in rev-vdW-DF2 (3%). In the 38 quickest of 64 cases that were repeated whole, r²SCAN+rVV10's values differed by a median 0.013 eV (1%). But three of those searches ended with another path or site, and had values up to fourfold, or 1.5 eV, apart.", "In 94 random steps of this kind, a second search with two to four times the tries found a path more than 0.1 eV lower, or one with no barrier, in 6, where barriers averaged 1.0 eV. Six slower ones hadn't ended, and neither search can find a mechanism that wasn't among its routes.", "In our DFT code, a finer k-mesh moved barriers and reaction energies by under 0.01 eV on average (under 1%), and by 0.17 eV at most.", "Energies are electronic ones, extrapolated to no smearing, with no zero-point, thermal or entropy terms and no spin–orbit coupling. They hold for this slab and coverage, and the slab's size wasn't varied for this case."], "reacting_bonds": {"site_and_mechanism": "SiH₂Cl goes to the N atom and Cl to the Al atom", "bonds_to_form": ["Si113–N6", "Cl114–Al2"], "bonds_to_break": ["Si113–Cl114"]}, "outcome": "No barrier was found along this path. DFT followed it downhill to the reacted state. It starts 0.43 eV below the reactants apart, with the gas's nearest atom 3.3 Å from one of the surface's. The gas can also stop partly split, as the adsorbed complex, and the barrier from that is unknown.", "values": [{"quantity": "barrier from the path's start to its end", "definition": "No saddle was found, in r²SCAN+rVV10. The other methods didn't test that.", "eV": {"r²SCAN+rVV10": 0.0}}, {"quantity": "adsorption energy", "definition": "The energy of the adsorbed complex less that of the reactants apart. It's negative where the gas binds. In that state N6–Si113 formed already, though none of the step's bonds has parted. Only places near the reacting sites were searched. In that state Si113–Cl115 is already 30% longer than in the gas, so the molecule is partly split, and a whole one may bind far less.", "eV": {"r²SCAN+rVV10": -4.0, "HSE06-D3(BJ)": -4.26, "rev-vdW-DF2": -3.75, "RPBE": -2.67}, "agreement": "The slab's 3 methods with dispersion agree on the sign, and span 0.51 eV, or 13% of r²SCAN+rVV10's value. RPBE, without dispersion, has the same sign as r²SCAN+rVV10.", "zero_point_term_to_add_eV": {"r²SCAN+rVV10": 0.05}}, {"quantity": "reaction energy", "definition": "The energy of the path's end less that of the reactants apart. It's negative where the step releases energy. The product is the minimum in which this path ends, and may not be the lowest.", "eV": {"r²SCAN+rVV10": -3.59, "HSE06-D3(BJ)": -3.81, "rev-vdW-DF2": -3.34, "RPBE": -2.34}, "agreement": "The slab's 3 methods with dispersion agree on the sign, and span 0.47 eV, or 13% of r²SCAN+rVV10's value. RPBE, without dispersion, has the same sign as r²SCAN+rVV10.", "zero_point_term_to_add_eV": {"r²SCAN+rVV10": 0.05}}], "notes": ["HSE06-D3(BJ)'s exact exchange is on VASP's coarser grid (PRECFOCK = Fast). "], "states": {"about": "All of these are r²SCAN+rVV10's, unless a key names another method. An atom's number is its place in the cell, and a bonded neighbour is any atom within about 1.3 times the sum of the covalent radii, which at a saddle can be a mere contact. Energies count from the surface before the step, with any arriving gas far away. Stiff vibrations are the harmonic ones above 1300 cm⁻¹, of the atoms around the reacting bonds alone. A slab's gap and edges are those of the whole thin slab at its k-points, surface states and underside included, so they aren't the material's own. Those points omit Γ, so they can overstate even the slab's gap, and serve only to compare states. Where a molecule has no bound empty level, its LUMO is a state of its box. The dipole is the whole cell's, and is positive where its positive end is on top. Bader's charges are from VASP's smooth valence density, in basins that critic2 found, and in tests lay up to 0.23 e from those of our DFT code (about 6% of Si's, and 10% of H's). ", "in_order": [{"state": "the surface before the step", "is": "a minimum", "bonded_neighbours_Å": {"Al2": "N6 1.76, N22 1.84, N23 1.84", "N6": "Al2 1.76, Al27 1.83, Al26 1.83"}, "bader_charges_e": {"Al2": 2.33, "N6": -2.32}, "gap_eV": {"r²SCAN+rVV10": 3.42, "HSE06-D3(BJ)": 4.17}, "band_edges_from_the_vacuum_eV": {"r²SCAN+rVV10": {"highest_filled": -5.84, "lowest_empty": -2.42}, "HSE06-D3(BJ)": {"highest_filled": -6.33, "lowest_empty": -2.16}}, "dipole_e_Å": 0.96}, {"state": "the arriving gas", "is": "a molecule of SiH₂Cl₂", "lengths_Å": {"Si113–Cl114": 2.04}, "stiff_vibrations_per_cm": [2264, 2277], "bonded_neighbours_Å": {"Si113": "H117 1.47, H116 1.47, Cl115 2.04, Cl114 2.04", "Cl114": "Si113 2.04"}, "bader_charges_e": {"Si113": 2.76, "Cl114": -0.76}, "homo_lumo_gap_eV": {"r²SCAN+rVV10": 7.41, "HSE06-D3(BJ)": 8.05}}, {"state": "the adsorbed complex", "is": "a minimum off the path, the lowest that was found with the gas whole, which may lie at another site", "energy_eV": -4.0, "lengths_Å": {"Si113–Cl114": 2.29, "Si113–N6": 1.73, "Cl115–Al2": 2.18}, "stiff_vibrations_per_cm": [2289, 2322], "bonded_neighbours_Å": {"Al2": "N22 1.85, N23 1.85, N6 1.96, Cl115 2.18", "N6": "Si113 1.73, Al27 1.94, Al26 1.94, Al2 1.96", "Si113": "H116 1.46, H117 1.46, N6 1.73, Cl114 2.29, Cl115 2.64", "Cl114": "Al10 2.28, Si113 2.29", "Cl115": "Al2 2.18, Si113 2.64"}, "bader_charges_e": {"Al2": 2.41, "N6": -2.38, "Si113": 2.73, "Cl114": -0.82, "Cl115": -0.8, "sum over the atoms from the gas": -0.13}, "gap_eV": {"r²SCAN+rVV10": 3.11, "HSE06-D3(BJ)": 3.9}, "dipole_e_Å": 0.87, "other_bonds_since_the_reactants": "Al2–Cl115 and Al10–Cl114 formed"}, {"state": "the path's start", "is": "no minimum, but the point from which DFT's free relaxation began, as the potential's search placed it", "energy_eV": -0.43, "lengths_Å": {"Si113–N6": 3.64, "Cl114–Al2": 3.53, "Si113–Cl114": 2.06}}, {"state": "the path's end", "is": "a minimum", "energy_eV": -3.59, "lengths_Å": {"Si113–N6": 1.72, "Cl114–Al2": 2.15, "Si113–Cl114": 3.09}, "stiff_vibrations_per_cm": [1865, 2305], "bonded_neighbours_Å": {"Al2": "N22 1.87, N23 1.87, N6 1.95, Cl114 2.15", "N6": "Si113 1.72, Al27 1.94, Al26 1.95, Al2 1.95", "Si113": "H117 1.47, H116 1.56, N6 1.72, Cl115 2.03", "Cl114": "Al2 2.15"}, "bader_charges_e": {"Al2": 2.41, "N6": -2.38, "Si113": 2.81, "Cl114": -0.81, "sum over the atoms from the gas": -0.13}, "gap_eV": {"r²SCAN+rVV10": 3.23, "HSE06-D3(BJ)": 4.02}, "dipole_e_Å": 0.71, "other_bonds_since_the_reactants": "Al10–H116 formed"}]}, "structures": {"about": "Positions in Å of the reacting groups and the atoms that hold them, with the vacuum along +z. The slab is periodic in its plane, so two bonded atoms may be printed a cell apart. The minima and saddles are r²SCAN+rVV10's.", "the path's start": "Al2 4.66 2.58 13.57; N6 4.65 4.34 13.76; Al10 4.66 7.56 13.52; N22 3.11 1.85 12.89; N23 6.20 1.85 12.89; Al26 3.11 4.92 12.96; Al27 6.20 4.92 12.97; Si113 4.63 4.19 17.40; Cl114 4.99 2.19 17.06; Cl115 4.61 4.48 19.42; H116 5.73 4.98 16.82; H117 3.29 4.51 16.86", "the path's end": "Al2 4.65 2.42 13.81; N6 4.66 4.38 13.83; Al10 4.65 7.54 13.61; N22 3.13 1.88 12.88; N23 6.18 1.87 12.89; Al26 3.05 4.93 12.88; Al27 6.26 4.93 12.89; Si113 4.59 5.06 15.40; Cl114 4.55 2.02 15.92; Cl115 6.24 5.04 16.59; H116 4.53 6.61 15.18; H117 3.36 4.83 16.18"}, "run_times": ["relaxations with the learned potential PET-MAD and D3(BJ) (112 atoms): 27 s on 8 vCPUs (Intel Xeon).", "search for the step's paths with the learned potential PET-MAD and D3(BJ) (117 atoms): 2,754 s on 16 vCPUs (AMD EPYC).", "r²SCAN+rVV10 relaxation in VASP, with the learned potential PET-MAD choosing the steps, 3 runs (112 to 117 atoms): 397 to 574 s each on 32 vCPUs (AMD EPYC).", "r²SCAN+rVV10 single point in VASP, after a rough start in RPBE, 5 runs (112 to 117 atoms): 251 to 334 s each on 32 vCPUs (AMD EPYC, Intel Xeon).", "r²SCAN+rVV10 relaxation of a molecule in VASP, with the learned potential PET-MAD choosing the steps (5 atoms): 102 s on 8 vCPUs (AMD EPYC).", "r²SCAN+rVV10 single point of a molecule in VASP, after a rough start in RPBE (5 atoms): 133 s on 8 vCPUs (AMD EPYC).", "r²SCAN+rVV10 search for saddles and their ends in VASP, with the learned potential PET-MAD choosing the steps (117 atoms): 3,178 s on 32 vCPUs (AMD EPYC).", "rev-vdW-DF2 single point of a molecule in VASP, after a rough start in RPBE (5 atoms): 50 s on 8 vCPUs (AMD EPYC).", "RPBE single point of a molecule in VASP, after a rough start in RPBE (5 atoms): 18 s on 8 vCPUs (Intel Xeon).", "HSE06-D3(BJ) single point of a molecule in VASP, after a rough start in RPBE (5 atoms): 42 s on 8 vCPUs (AMD EPYC).", "rev-vdW-DF2 single point in VASP, after a rough start in RPBE, 3 runs (112 to 117 atoms): 250 to 341 s each on 16 vCPUs (AMD EPYC, Intel Xeon).", "RPBE single point in VASP, after a rough start in RPBE, 3 runs (112 to 117 atoms): 225 to 336 s each on 16 vCPUs (AMD EPYC, Intel Xeon).", "HSE06-D3(BJ) single point in VASP, after a rough start in RPBE, 3 runs (112 to 117 atoms): 1,467 to 2,930 s each on 32 vCPUs (AMD EPYC, Intel Xeon).", "r²SCAN+rVV10 force constants by finite differences in VASP, 3 runs (112 to 117 atoms): 4,133 to 6,931 s each on 32 vCPUs (AMD EPYC, Intel Xeon).", "r²SCAN+rVV10 force constants by finite differences in VASP (5 atoms): 931 s on 8 vCPUs (AMD EPYC)."]}